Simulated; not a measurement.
{"formula": "Sn(SO4)2", "space_group": "C2/m", "property": "effective masses", "method": {"name": "r²SCAN+rVV10 without spin–orbit coupling or phonons, as the bare bands' conductivity masses, averaged over each edge's carriers at 300 K", "program": "The DFT code and BoltzTraP2 26.3.1", "known_error": "We have no test on bands as narrow as its holes', whose masses depend strongly on the functional, and whose real carriers often hop as small polarons, while in our tests the electrons' masses of 12 semiconductors were 8% off HSE06's."}, "notes": ["A carrier's mass is the harmonic mean over directions.", "The distance to the next band is the least at one k-point, among the states within 0.1 eV of the edge.", "The remaining notes are on the crystal's structure and ground state.", "The gap in r²SCAN+rVV10 is typically 20 to 30% too narrow, by our tests."], "structure": {"cell": {"a": 9.703, "b": 6.337, "c": 4.7, "beta": 100.81}, "sites": [["Sn", "2a", 0, 0, 0], ["S", "4i", 0.1976, 0, 0.6645], ["O", "4i", 0.1663, 0, 0.339], ["O", "4i", 0.3451, 0, 0.7613], ["O", "8j", 0.1202, 0.185, 0.7722]], "relaxed_in": "r²SCAN+rVV10", "starting_structure": "a calculated one from the Alexandria database"}, "values": {"electron_mass_mₑ": 0.8, "electron_masses_by_direction_mₑ": {"at 13° from c": 0.51, "at 13° from the normal to the bc plane": 0.89, "along b": 1.5}, "electron_density_of_states_mass_mₑ": 0.84, "effective_density_of_conduction_states_at_300_K_per_cm3": 1.9e+19, "conduction_bottom_at": "Γ", "distance_to_the_next_conduction_band_eV": 3.93, "hole_mass_mₑ": 11, "hole_masses_by_direction_mₑ": {"at 5° from a": 7.9, "along b": 10, "at 5° from the normal to the ab plane": 20}, "hole_density_of_states_mass_mₑ": 21, "effective_density_of_valence_states_at_300_K_per_cm3": 2.5e+21, "valence_top_at": "Γ", "distance_to_the_next_valence_band_eV": 0.0}, "ground_state": {"method": "r²SCAN+rVV10", "program": "dft", "energy_above_hull_meV_per_atom": 106, "magnetic_order": "none"}, "notes_on_the_results": {"notes": ["The remaining notes are on the crystal's structure and ground state.", "The crystal lies 106 meV per atom above another structure of this formula, one from the Materials Project in space group Pbca."]}, "run_times": {"this_property": ["r²SCAN+rVV10 single point with band energies, 5 runs (11 atoms, 64 k-points): from 5 s (bands at 242 k-points) to 12 s (bands at 320 k-points) on 16 vCPUs, summing to 39 s.", "r²SCAN+rVV10 single point with band energies (11 atoms, 64 k-points, bands at 1 k-point): 6 s on 4 vCPUs (Intel Xeon).", "BoltzTraP2, band interpolation and Boltzmann transport (11 atoms, 6 bands, 623 irreducible k-points): 12 s on 4 vCPUs (AMD EPYC).", "Together these used 12 vCPU-minutes."]}}